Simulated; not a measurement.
{"formula": "BaSrCu", "space_group": "Pm", "property": "magnetic ground state among collinear orders", "method": {"name": "r²SCAN+rVV10", "program": "dft", "known_error": "On metals with no moment on V to Ni or in an f shell in our tests, it told rightly whether a magnet has a net moment or is an antiferromagnet in 4 of 7, gave moments to 7 of 18 that have no magnetic order, and made weak magnets' moments several times too large. Its competing phases and elements may have used any of our builds. Put on one zero, their energies agreed within 0.13 meV per atom in nine of ten, but about one magnetic run in fifty ended in another state."}, "notes": ["The polarisation is averaged over about 0.1 eV."], "caution": "Some of these results are doubtful; see the notes after them.", "values": {"magnetic_order": "ferromagnetic", "kind_of_order_is_decided_in_this_method": false, "net_moment_μB_per_formula_unit": 0.1, "magnetisation_T": 0.009, "spin_polarisation_at_fermi_level_percent": 5, "list_of_orders": [{"order": "parallel spins", "energy_meV_per_magnetic_atom": 0}, {"order": "no moments", "energy_meV_per_magnetic_atom": 25}]}, "structure": {"cell": {"a": 7.678, "b": 4.35, "c": 8.18, "beta": 109.1}, "sites": [["Ba", "1a", 0, 0, 0], ["Ba", "1a", 0.1584, 0, 0.5252], ["Sr", "1b", 0.503, 0.5, 0.0247], ["Sr", "1b", 0.6521, 0.5, 0.5366], ["Cu", "1a", 0.407, 0, 0.2728], ["Cu", "1b", 0.2685, 0.5, 0.2689]], "relaxed_in": "r²SCAN+rVV10", "starting_structure": "a calculated one from the Alexandria database"}, "ground_state": {"method": "r²SCAN+rVV10", "program": "dft", "energy_above_hull_meV_per_atom": 63}, "notes_on_the_results": {"notes": ["By their coarse meshes of k-points, the list's energies can be several meV off.", "The magnetic order is undecided, since no order with opposed spins was tried. The values are for parallel spins. The moment lies between the atoms. DFT often gives a metal weak moments that the real one lacks, so this one's may not be real.", "This is the lowest state found from two collinear starts. The list's distances and energies, per Ba, are from rougher runs with fewer k-points, on the structure relaxed from parallel spins. With the two compared states relaxed and with the full k-points, the best other state lies 26 meV per Ba higher. Most of the moment lies outside the spheres of the atoms that count as magnetic, so these energies aren't couplings between those atoms' spins."]}}